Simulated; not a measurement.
{"formula": "NaAcO2", "space_group": "I4_1/amd", "property": "refractive index and optical absorption", "method": {"name": "r²SCAN by independent particles, moved to HSE06's gap, without excitons, local fields, phonons or spin–orbit coupling", "program": "dft", "known_error": "In our tests on 54 crystals with direct gaps over 1.2 eV, it missed the refractive index measured below the gap by 3% on average, while Abbe numbers were about a quarter too high, and absorption near the edge was often only half the measured."}, "notes": ["The onsets share the error of HSE06's gap. In our tests on 150 semiconductors to which it gave 1 to 4 eV, HSE06 missed the measured gap by 0.3 eV on average, and was up to about 1 eV too narrow in ionic ones.", "The remaining notes are on the crystal's structure and ground state.", "The gap in r²SCAN is typically 20 to 30% too narrow, by our tests.", "With spin–orbit coupling a gap in r²SCAN is usually too narrow, so it needn't be nearer the real one than the gap without."], "caution": "Some of these results are doubtful; see the notes after them.", "values": {"refractive_index_at_long_wavelengths": 1.84, "electronic_permittivity": 3.37, "refractive_index_at_589_nm": 1.87, "refractive_index_at_589_nm_by_polarisation": {"across c": 1.86, "along c": 1.9}, "birefringence_at_long_wavelengths": 0.037, "birefringence_at_589_nm": 0.044, "abbe_number": 32, "onset_of_direct_absorption_at_1_per_μm_eV": 4.13, "onset_above_band_gap_eV": 0.56, "onset_of_direct_absorption_at_10_per_μm_eV": 5.37, "direct_absorption_at_589_nm_per_μm": 0, "efficiency_of_an_ideal_solar_cell_0.5_μm_thick_by_direct_absorption_percent": 0.4}, "structure": {"origin_choice": 2, "cell": {"a": 4.925, "c": 12.052}, "sites": [["Na", "4a", 0, 0.75, 0.125], ["Ac", "4b", 0, 0.25, 0.375], ["O", "8e", 0, 0.25, 0.1614]], "relaxed_in": "r²SCAN", "starting_structure": "a calculated one from the Alexandria database"}, "ground_state": {"method": "r²SCAN", "program": "dft", "energy_above_hull_meV_per_atom": 0, "magnetic_order": "none"}, "notes_on_the_results": {"notes": ["Every transition is moved up by 0.86 eV, which makes the least direct gap 3.57 eV, as in HSE06. That is also its band gap.", "The transition across r²SCAN's least direct gap, at Γ, is weak: its Kane energy 2|p|²/m is 0.53 eV, as a mean over polarisations (0.79 across c and 0.00 along c). That is summed over the 2 transitions within about 0.03 eV of the lowest. The first transition at that point whose mean Kane energy is 1 eV or more lies 0.96 eV higher.", "Direct absorption that is under 1 per μm, but can still matter in a thick piece, begins at the least direct gap of 3.57 eV.", "Some polarisation reaches 1 per μm at 3.82 eV, and at 4.34 eV all of them do, a spread of 0.52 eV. By axis, it is first reached at 3.82 eV across c and 4.34 eV along c.", "Up to 11 eV, the mean ε₂, smoothed by 0.1 eV, has a peak of 4.7 at 8.2 eV.", "Spin–orbit coupling, which is left out, narrows the least direct gap by 0.34 eV, and may move the onsets by as much.", "The remaining notes are on the crystal's structure and ground state.", "Learned potentials relaxed some other structures of this formula and put them higher, and DFT didn't calculate them, so one may still be lower."]}, "run_times": {"this_property": ["HSE06 single point with band energies (8 atoms, 75 k-points, bands at 2 k-points): 14 s on 16 vCPUs (AMD EPYC).", "r²SCAN single point with independent-particle optics, 2 runs (8 atoms, 147 k-points): 10 s (1 k-point for the optics, 39 empty bands) and 84 s (54 empty bands, k·p interpolation between the k-points) on 4 vCPUs (Intel Xeon).", "Together these used 10 vCPU-minutes."]}}